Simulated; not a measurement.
{"formula": "MgNiZn2", "space_group": "I4/mmm", "property": "relaxed structure and formation energy", "method": {"name": "r²SCAN", "program": "dft", "known_error": "On alloys and other crystals with few anions or none in our tests, it missed measured formation enthalpies by 0.05 eV per atom and volumes by 1.5% on average. Its competing phases and elements may have used any of our builds. Put on one zero, their energies agreed within 0.13 meV per atom in nine of ten, but about one magnetic run in fifty ended in another state."}, "notes": ["A learned potential took the relaxation's first steps, and DFT finished it. No distortion of lower symmetry was looked for, except any that an order of spins or orbitals brings, so the crystal may be unstable against one.", "The hull is built from a list of measured and predicted phases of these elements, in the same method. Most of those were relaxed by a learned potential and then loosely by DFT, which in a few left the potential's cell as it was.", "In our tests the cohesive energies of 22 transition metals missed by 0.4 eV per atom on average, and a compound carries its elements' errors in proportion.", "The states at the Fermi level are averaged over about 0.1 eV.", "The formation energy is relative to hcp Mg, ferromagnetic fcc Ni and hcp Zn.", "Our list of phases has no other structure of this formula, so none was compared."], "structure": {"cell": {"a": 3.711, "c": 7.889}, "sites": [["Mg", "2a", 0, 0, 0], ["Ni", "2b", 0, 0, 0.5], ["Zn", "4d", 0, 0.5, 0.25]], "relaxed_in": "r²SCAN", "before_relaxation": {"source": "a calculated one from the Alexandria database", "space_group": "I4/mmm", "cell": {"a": 3.773, "c": 7.959}, "sites": [["Mg", "2a", 0, 0, 0], ["Ni", "2b", 0, 0, 0.5], ["Zn", "4d", 0, 0.5, 0.25]]}}, "values": {"formation_energy_eV_per_atom": -0.164, "energy_above_hull_meV_per_atom": 89, "cohesive_energy_eV_per_atom": 2.49, "band_gap_eV": 0.0, "states_at_fermi_level_per_eV_per_atom": 0.25, "unenhanced_sommerfeld_coefficient_mJ_per_K2_per_mol_of_atoms": 0.58, "density_g_per_cm3": 6.53, "volume_Å3_per_atom": 13.58, "magnetic_order": "none", "dimensions_of_bonding": 3, "is_polar": false, "nearest_neighbours_Å": {"Mg–Ni": 2.62, "Zn–Zn": 2.62}, "neighbours": {"Mg": "4 Ni at 2.62 Å and 8 Zn at 2.71 Å [cuboctahedron]", "Ni": "4 Mg at 2.62 Å and 8 Zn at 2.71 Å [cuboctahedron]", "Zn": "4 Zn at 2.62 Å, 4 Mg at 2.71 Å and 4 Ni at 2.71 Å [cuboctahedron]"}, "shortest_distances_of_other_pairs_Å": {"Mg–Mg": 3.71, "Ni–Ni": 3.71}, "lowest_mixture_of_other_formulas": [{"formula": "Mg2NiZn3", "space_group": "R-3m", "share_of_atoms": 0.75, "formation_energy_eV_per_atom": -0.253, "structure_is_from": "Alexandria"}, {"formula": "NiZn", "space_group": "P4/mmm", "share_of_atoms": 0.25, "formation_energy_eV_per_atom": -0.254, "structure_is_from": "the Materials Project"}], "energy_above_that_mixture_meV_per_atom": 89}, "notes_on_the_results": {"notes": ["No lower state came from starting with parallel spins."]}, "run_times": {"relaxation_and_ground_state": ["The learned potential PET-OMat, first guess at the structure, which DFT may not use (4 atoms): 9 s on 4 vCPUs (AMD EPYC).", "r²SCAN single point, 4 runs (4 atoms): from 6 s (144 k-points, spin-polarised) to 12 s (600 k-points, spin-polarised, light settings) on 4 vCPUs (Intel Xeon), summing to 34 s.", "r²SCAN relaxation (4 atoms, 800 k-points, 5 steps): 11 s on 4 vCPUs (Intel Xeon).", "r²SCAN relaxation (4 atoms, 3,888 k-points, 4 steps): 9 s on 16 vCPUs (Intel Xeon).", "r²SCAN single point with band energies (4 atoms, 864 k-points, bands at 336 k-points): 17 s on 4 vCPUs (Intel Xeon).", "Together these used 7.1 vCPU-minutes."]}}